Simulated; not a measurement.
{"material": "Cd₀.₂₅Zn₀.₇₅O/Cd₀.₁₂₅Zn₀.₈₇₅O on Cd₀.₂₅Zn₀.₇₅O(10−10)", "family": "junctions of wurtzite nitrides and oxides", "design": {"substrate": "Cd0.25Zn0.75O", "face": "10-10", "first": "Cd0.25Zn0.75O", "second": "Cd0.125Zn0.875O"}, "junction": "Cd₀.₂₅Zn₀.₇₅O/Cd₀.₁₂₅Zn₀.₈₇₅O on Cd₀.₂₅Zn₀.₇₅O(10−10)", "substrate": "Cd0.25Zn0.75O", "face": "10-10", "method": "VASP. Each layer is strained to the substrate's lattice and relaxed in r²SCAN+rVV10. Its band edges are HSE06's, plus the shift that spin–orbit coupling gives the valence edge in r²SCAN. A superlattice of the two, relaxed in r²SCAN, lines them up. An alloy's conduction edge is the centre of its lowest unfolded valley.", "check_against_measurements": {"summary": "Against ten measured wurtzite junctions, all with GaN or ZnO as one side, changes in the barrier for holes were worse than predicting none. That comes from ScAlN on GaN, which missed a second-hand value (Jin et al., 2020, as quoted by Lonergan et al., 2026) by 0.79 eV. Our DFT code gives the same barrier within 0.01, and the cause is unchecked. Scandium was left out of these rules after that was seen. The other nine missed by 0.07 on average, where their measured barriers average only 0.11 and none is over 0.25, so they miss the bar too. Of four barriers for electrons, two came out at about half the measured value, and one at over twice it. Larger barriers are unchecked, and the gaps weren't scored.", "properties": {"barrier for electrons": {"bar": "missed, with only four measured junctions against the six needed, which were 0.18 eV off on barriers that average 0.33", "least_change_taken_as_resolved": "0.35 eV"}, "barrier for holes": {"bar": "missed, with an error in a change of 0.25 eV, or 0.09 without one junction with scandium, where predicting no change has 0.17 and the bar is half of that", "least_change_taken_as_resolved": "0.35 eV"}}, "failed": {"barrier for holes, counting one junction with scandium, which was then left out of the family": "an error in a change of 0.25 eV, against a bar of 0.09 and 0.17 for predicting no change"}}, "limits": "The atoms are at rest and the interfaces abrupt. Each layer is taken as coherent and uniform, whether or not it could be grown so. This method's gaps are mostly too small, by up to about 0.3 eV in cubic III–V compounds, 0.5 in cubic II–VI ones and 0.9 in ZnO, so it can close a narrow gap that is really open. An alloy's small cell can split its top valence bands without any strain, which lifts its valence edge. The small cell also mixes the valleys, so the conduction edge can lie 0.3 eV above the cell's lowest level, and is then uncertain by about 0.1.", "definition": "A barrier is the step in energy that a carrier meets in passing from the first layer into the second, as the mean of the superlattice's two interfaces. For electrons it is the second layer's conduction edge less the first's, and for holes the first layer's valence edge less the second's.", "barriers_eV": {"HSE06": {"electrons": 0.198, "holes": -0.025}, "HSE06 with spin–orbit coupling": {"electrons": 0.198, "holes": -0.019}}, "alignment_as_calculated": "of type II, with electrons in the first layer and holes in the second, whose edges lie 1.88 eV apart, though its smaller barrier is near enough to zero for the method's error to change the type", "first_layer": {"material": "Cd0.25Zn0.75O", "cell": "one special quasirandom structure of 32 atoms", "unstrained_a_by_Vegards_law_A": 3.32, "mean_strain_in_plane_percent": 0.0, "strain_along_growth_axis_percent": -0.25, "mean_tensile_stress_in_plane_GPa": 0.1, "mean_bond_lengths_A": {"Cd–O": 2.169, "Zn–O": 1.983}, "band_gap_eV": {"HSE06": 1.911, "HSE06 with spin–orbit coupling": 1.901}, "HSE06_valleys_above_conduction_edge_eV": {"Γ": [0.0], "U": [4.75, 4.76, 4.78], "M": [5.07, 5.05, 5.04], "K": [6.46]}, "r2SCAN_splitting_of_top_two_valence_bands_by_strain_and_the_cells_low_symmetry_eV": 0.039, "structure_before_relaxing": {"cell_A": [[10.738, 0.0, 0.0], [0.0, 6.64, 0.0], [0.0, -3.32, 5.75]], "symbols": ["Cd", "O", "Zn", "O", "Zn", "O", "Cd", "O", "Zn", "O", "Zn", "O", "Zn", "O", "Zn", "O", "Zn", "O", "Zn", "O", "Zn", "O", "Zn", "O", "Cd", "O", "Zn", "O", "Cd", "O", "Zn", "O"], "positions_A": [[1.342, -0.0, 1.917], [3.356, -0.0, 1.917], [4.027, 1.66, 0.958], [0.671, 1.66, 0.958], [1.342, -1.66, 4.792], [3.356, -1.66, 4.792], [4.027, -0.0, 3.834], [0.671, -0.0, 3.834], [1.342, 3.32, 1.917], [3.356, 3.32, 1.917], [4.027, 4.98, 0.958], [0.671, 4.98, 0.958], [1.342, 1.66, 4.792], [3.356, 1.66, 4.792], [4.027, 3.32, 3.834], [0.671, 3.32, 3.834], [6.711, -0.0, 1.917], [8.725, -0.0, 1.917], [9.396, 1.66, 0.958], [6.04, 1.66, 0.958], [6.711, -1.66, 4.792], [8.725, -1.66, 4.792], [9.396, -0.0, 3.834], [6.04, -0.0, 3.834], [6.711, 3.32, 1.917], [8.725, 3.32, 1.917], [9.396, 4.98, 0.958], [6.04, 4.98, 0.958], [6.711, 1.66, 4.792], [8.725, 1.66, 4.792], [9.396, 3.32, 3.834], [6.04, 3.32, 3.834]]}, "structure_after_relaxing": {"cell_A": [[10.738, 0.0, 0.0], [0.0, 6.64, 0.0], [0.0, -3.32, 5.736]], "symbols": ["Cd", "O", "Zn", "O", "Zn", "O", "Cd", "O", "Zn", "O", "Zn", "O", "Zn", "O", "Zn", "O", "Zn", "O", "Zn", "O", "Zn", "O", "Zn", "O", "Cd", "O", "Zn", "O", "Cd", "O", "Zn", "O"], "positions_A": [[1.305, 0.019, 1.919], [3.465, 0.022, 1.816], [4.031, 1.659, 0.929], [0.59, 1.784, 0.894], [1.272, -1.664, 4.796], [3.231, -1.747, 4.866], [4.104, -0.017, 3.88], [0.592, -0.019, 3.963], [1.348, 3.299, 1.895], [3.36, 3.3, 1.892], [3.945, 4.98, 0.953], [0.662, 4.854, 0.913], [1.262, 1.648, 4.782], [3.246, 1.746, 4.841], [3.854, 3.334, 3.84], [0.742, 3.32, 3.806], [6.753, 0.002, 1.858], [8.776, -0.017, 1.883], [9.374, 1.658, 0.939], [6.025, 1.557, 0.875], [6.755, -1.693, 4.78], [8.748, -1.711, 4.769], [9.352, -0.042, 3.824], [6.29, -0.093, 3.757], [6.695, 3.329, 1.935], [8.884, 3.316, 1.928], [9.444, 4.959, 0.962], [5.906, 5.104, 1.01], [6.782, 1.753, 4.778], [8.96, 1.672, 4.769], [9.501, 3.331, 3.817], [5.815, 3.478, 3.903]]}}, "second_layer": {"material": "Cd0.125Zn0.875O", "cell": "one special quasirandom structure of 32 atoms", "unstrained_a_by_Vegards_law_A": 3.274, "mean_strain_in_plane_percent": 1.44, "strain_along_growth_axis_percent": -1.9, "mean_tensile_stress_in_plane_GPa": 2.6, "mean_bond_lengths_A": {"Cd–O": 2.168, "Zn–O": 1.985}, "band_gap_eV": {"HSE06": 2.084, "HSE06 with spin–orbit coupling": 2.079}, "HSE06_valleys_above_conduction_edge_eV": {"Γ": [0.0], "U": [4.78, 4.72, 4.78], "M": [5.22, 5.1, 5.22], "K": [6.63]}, "r2SCAN_splitting_of_top_two_valence_bands_by_strain_and_the_cells_low_symmetry_eV": 0.068, "structure_before_relaxing": {"cell_A": [[10.738, 0.0, 0.0], [0.0, 6.64, 0.0], [0.0, -3.32, 5.622]], "symbols": ["Cd", "O", "Zn", "O", "Zn", "O", "Cd", "O", "Zn", "O", "Zn", "O", "Zn", "O", "Zn", "O", "Zn", "O", "Zn", "O", "Zn", "O", "Zn", "O", "Zn", "O", "Zn", "O", "Zn", "O", "Zn", "O"], "positions_A": [[1.342, -0.0, 1.874], [3.356, -0.0, 1.874], [4.027, 1.66, 0.937], [0.671, 1.66, 0.937], [1.342, -1.66, 4.685], [3.356, -1.66, 4.685], [4.027, -0.0, 3.748], [0.671, -0.0, 3.748], [1.342, 3.32, 1.874], [3.356, 3.32, 1.874], [4.027, 4.98, 0.937], [0.671, 4.98, 0.937], [1.342, 1.66, 4.685], [3.356, 1.66, 4.685], [4.027, 3.32, 3.748], [0.671, 3.32, 3.748], [6.711, -0.0, 1.874], [8.725, -0.0, 1.874], [9.396, 1.66, 0.937], [6.04, 1.66, 0.937], [6.711, -1.66, 4.685], [8.725, -1.66, 4.685], [9.396, -0.0, 3.748], [6.04, -0.0, 3.748], [6.711, 3.32, 1.874], [8.725, 3.32, 1.874], [9.396, 4.98, 0.937], [6.04, 4.98, 0.937], [6.711, 1.66, 4.685], [8.725, 1.66, 4.685], [9.396, 3.32, 3.748], [6.04, 3.32, 3.748]]}, "structure_after_relaxing": {"cell_A": [[10.738, 0.0, 0.0], [0.0, 6.64, 0.0], [0.0, -3.32, 5.563]], "symbols": ["Cd", "O", "Zn", "O", "Zn", "O", "Cd", "O", "Zn", "O", "Zn", "O", "Zn", "O", "Zn", "O", "Zn", "O", "Zn", "O", "Zn", "O", "Zn", "O", "Zn", "O", "Zn", "O", "Zn", "O", "Zn", "O"], "positions_A": [[1.361, 0.0, 1.816], [3.535, -0.001, 1.744], [4.074, 1.679, 0.928], [0.572, 1.794, 0.906], [1.266, -1.663, 4.639], [3.249, -1.779, 4.699], [4.126, -0.001, 3.819], [0.578, -0.001, 3.843], [1.358, 3.321, 1.85], [3.373, 3.318, 1.833], [4.075, 4.957, 0.931], [0.572, 4.847, 0.906], [1.266, 1.661, 4.638], [3.248, 1.774, 4.702], [3.992, 3.316, 3.735], [0.663, 3.319, 3.719], [6.75, -0.0, 1.79], [8.748, 0.002, 1.809], [9.346, 1.69, 0.933], [6.07, 1.669, 0.921], [6.766, -1.699, 4.616], [8.74, -1.685, 4.604], [9.331, 0.0, 3.72], [6.305, 0.001, 3.717], [6.692, 3.32, 1.85], [8.672, 3.322, 1.847], [9.346, 4.955, 0.932], [6.07, 4.971, 0.921], [6.768, 1.701, 4.617], [8.742, 1.688, 4.602], [9.414, 3.322, 3.694], [6.003, 3.32, 3.727]]}}, "superlattice_before_relaxing": {"cell_A": [[10.738, 0.0, 0.0], [0.0, 6.64, 0.0], [0.0, 0.0, 22.598]], "symbols": ["Cd", "O", "Zn", "O", "Zn", "O", "Cd", "O", "Zn", "O", "Zn", "O", "Zn", "O", "Zn", "O", "Zn", "O", "Zn", "O", "Zn", "O", "Zn", "O", "Cd", "O", "Zn", "O", "Cd", "O", "Zn", "O", "Cd", "O", "Zn", "O", "Zn", "O", "Cd", "O", "Zn", "O", "Zn", "O", "Zn", "O", "Zn", "O", "Zn", "O", "Zn", "O", "Zn", "O", "Zn", "O", "Cd", "O", "Zn", "O", "Cd", "O", "Zn", "O", "Cd", "O", "Zn", "O", "Zn", "O", "Cd", "O", "Zn", "O", "Zn", "O", "Zn", "O", "Zn", "O", "Zn", "O", "Zn", "O", "Zn", "O", "Zn", "O", "Zn", "O", "Zn", "O", "Zn", "O", "Zn", "O", "Cd", "O", "Zn", "O", "Zn", "O", "Cd", "O", "Zn", "O", "Zn", "O", "Zn", "O", "Zn", "O", "Zn", "O", "Zn", "O", "Zn", "O", "Zn", "O", "Zn", "O", "Zn", "O", "Zn", "O", "Zn", "O"], "positions_A": [[1.305, 0.019, 1.919], [3.465, 0.022, 1.816], [4.031, 1.659, 0.929], [0.59, 1.784, 0.894], [1.272, 4.976, 4.796], [3.231, 4.893, 4.866], [4.104, 6.623, 3.88], [0.592, 6.621, 3.963], [1.348, 3.299, 1.895], [3.36, 3.3, 1.892], [3.945, 4.98, 0.953], [0.662, 4.854, 0.913], [1.262, 1.648, 4.782], [3.246, 1.746, 4.841], [3.854, 3.334, 3.84], [0.742, 3.32, 3.806], [6.753, 0.002, 1.858], [8.776, 6.623, 1.883], [9.374, 1.658, 0.939], [6.025, 1.557, 0.875], [6.755, 4.947, 4.78], [8.748, 4.929, 4.769], [9.352, 6.598, 3.824], [6.29, 6.547, 3.757], [6.695, 3.329, 1.935], [8.884, 3.316, 1.928], [9.444, 4.959, 0.962], [5.906, 5.104, 1.01], [6.782, 1.753, 4.778], [8.96, 1.672, 4.769], [9.501, 3.331, 3.817], [5.815, 3.478, 3.903], [1.305, 3.339, 7.655], [3.465, 3.342, 7.552], [4.031, 4.979, 6.665], [0.59, 5.104, 6.63], [1.272, 1.656, 10.531], [3.231, 1.573, 10.602], [4.104, 3.303, 9.615], [0.592, 3.301, 9.699], [1.348, 6.619, 7.631], [3.36, 6.62, 7.628], [3.945, 1.66, 6.689], [0.662, 1.534, 6.649], [1.262, 4.968, 10.518], [3.246, 5.066, 10.577], [3.854, 0.014, 9.576], [0.742, 6.64, 9.542], [6.753, 3.322, 7.594], [8.776, 3.303, 7.619], [9.374, 4.978, 6.674], [6.025, 4.877, 6.611], [6.755, 1.627, 10.516], [8.748, 1.609, 10.505], [9.352, 3.278, 9.559], [6.29, 3.227, 9.493], [6.695, 0.009, 7.67], [8.884, 6.636, 7.664], [9.444, 1.639, 6.698], [5.906, 1.784, 6.745], [6.782, 5.073, 10.514], [8.96, 4.992, 10.504], [9.501, 0.011, 9.553], [5.815, 0.158, 9.638], [1.361, 0.0, 13.288], [3.535, 6.639, 13.215], [4.074, 1.679, 12.4], [0.572, 1.794, 12.378], [1.266, 4.977, 16.11], [3.249, 4.861, 16.171], [4.126, 6.639, 15.291], [0.578, 6.639, 15.315], [1.358, 3.321, 13.322], [3.373, 3.318, 13.305], [4.075, 4.957, 12.402], [0.572, 4.847, 12.378], [1.266, 1.661, 16.11], [3.248, 1.774, 16.173], [3.992, 3.316, 15.207], [0.663, 3.319, 15.191], [6.75, 6.64, 13.261], [8.748, 0.002, 13.28], [9.346, 1.69, 12.405], [6.07, 1.669, 12.392], [6.766, 4.941, 16.087], [8.74, 4.955, 16.075], [9.331, 0.0, 15.192], [6.305, 0.001, 15.188], [6.692, 3.32, 13.322], [8.672, 3.322, 13.318], [9.346, 4.955, 12.404], [6.07, 4.971, 12.392], [6.768, 1.701, 16.088], [8.742, 1.688, 16.074], [9.414, 3.322, 15.166], [6.003, 3.32, 15.198], [1.361, 3.32, 18.851], [3.535, 3.319, 18.779], [4.074, 4.999, 17.963], [0.572, 5.114, 17.941], [1.266, 1.657, 21.673], [3.249, 1.541, 21.734], [4.126, 3.319, 20.854], [0.578, 3.319, 20.878], [1.358, 0.001, 18.885], [3.373, 6.638, 18.868], [4.075, 1.637, 17.965], [0.572, 1.527, 17.941], [1.266, 4.981, 21.673], [3.248, 5.094, 21.736], [3.992, 6.636, 20.77], [0.663, 6.639, 20.754], [6.75, 3.32, 18.824], [8.748, 3.322, 18.843], [9.346, 5.01, 17.968], [6.07, 4.989, 17.955], [6.766, 1.621, 21.65], [8.74, 1.635, 21.638], [9.331, 3.32, 20.755], [6.305, 3.321, 20.751], [6.692, 6.64, 18.885], [8.672, 0.002, 18.881], [9.346, 1.635, 17.967], [6.07, 1.651, 17.955], [6.768, 5.021, 21.651], [8.742, 5.008, 21.637], [9.414, 0.002, 20.729], [6.003, 0.0, 20.761]]}, "superlattice_after_relaxing": {"cell_A": [[10.738, 0.0, 0.0], [0.0, 6.64, 0.0], [0.0, 0.0, 22.598]], "symbols": ["Cd", "O", "Zn", "O", "Zn", "O", "Cd", "O", "Zn", "O", "Zn", "O", "Zn", "O", "Zn", "O", "Zn", "O", "Zn", "O", "Zn", "O", "Zn", "O", "Cd", "O", "Zn", "O", "Cd", "O", "Zn", "O", "Cd", "O", "Zn", "O", "Zn", "O", "Cd", "O", "Zn", "O", "Zn", "O", "Zn", "O", "Zn", "O", "Zn", "O", "Zn", "O", "Zn", "O", "Zn", "O", "Cd", "O", "Zn", "O", "Cd", "O", "Zn", "O", "Cd", "O", "Zn", "O", "Zn", "O", "Cd", "O", "Zn", "O", "Zn", "O", "Zn", "O", "Zn", "O", "Zn", "O", "Zn", "O", "Zn", "O", "Zn", "O", "Zn", "O", "Zn", "O", "Zn", "O", "Zn", "O", "Cd", "O", "Zn", "O", "Zn", "O", "Cd", "O", "Zn", "O", "Zn", "O", "Zn", "O", "Zn", "O", "Zn", "O", "Zn", "O", "Zn", "O", "Zn", "O", "Zn", "O", "Zn", "O", "Zn", "O", "Zn", "O"], "positions_A": [[1.326, -0.001, 1.925], [3.491, -0.002, 1.841], [4.018, 1.652, 0.97], [0.609, 1.782, 0.94], [1.275, 4.978, 4.795], [3.237, 4.882, 4.871], [4.115, 6.615, 3.909], [0.603, 6.623, 3.966], [1.35, 3.32, 1.907], [3.374, 3.32, 1.894], [4.009, 4.986, 0.961], [0.61, 4.856, 0.938], [1.268, 1.651, 4.78], [3.256, 1.749, 4.838], [3.879, 3.332, 3.845], [0.744, 3.323, 3.816], [6.755, -0.027, 1.799], [8.77, 6.632, 1.902], [9.387, 1.663, 0.979], [6.0, 1.536, 0.851], [6.767, 4.939, 4.762], [8.755, 4.932, 4.765], [9.362, 6.597, 3.823], [6.289, 6.519, 3.702], [6.681, 3.347, 1.845], [8.866, 3.319, 1.946], [9.39, 4.969, 0.969], [5.981, 5.109, 0.792], [6.778, 1.733, 4.732], [8.956, 1.669, 4.76], [9.501, 3.33, 3.817], [5.844, 3.476, 3.845], [1.316, 3.346, 7.626], [3.476, 3.339, 7.532], [4.05, 4.979, 6.662], [0.593, 5.116, 6.628], [1.266, 1.662, 10.502], [3.231, 1.573, 10.586], [4.097, 3.298, 9.593], [0.601, 3.307, 9.668], [1.36, 6.63, 7.619], [3.38, 6.622, 7.629], [3.965, 1.658, 6.68], [0.662, 1.537, 6.642], [1.267, 4.968, 10.496], [3.261, 5.061, 10.572], [3.865, 0.01, 9.576], [0.747, 6.639, 9.526], [6.755, 3.32, 7.581], [8.774, 3.305, 7.594], [9.373, 4.984, 6.666], [6.04, 4.888, 6.599], [6.762, 1.664, 10.548], [8.745, 1.614, 10.448], [9.357, 3.282, 9.522], [6.28, 3.237, 9.484], [6.685, 0.007, 7.72], [8.872, 6.64, 7.642], [9.441, 1.64, 6.681], [5.929, 1.768, 6.723], [6.773, 5.042, 10.591], [8.945, 4.99, 10.454], [9.501, 0.007, 9.523], [5.834, 0.149, 9.716], [1.345, 0.024, 13.274], [3.513, 6.661, 13.194], [4.079, 1.688, 12.363], [0.551, 1.798, 12.325], [1.266, 4.976, 16.102], [3.249, 4.866, 16.172], [4.115, 6.641, 15.268], [0.574, 6.64, 15.306], [1.351, 3.305, 13.304], [3.357, 3.301, 13.309], [4.014, 4.954, 12.398], [0.618, 4.849, 12.346], [1.264, 1.662, 16.109], [3.246, 1.772, 16.18], [3.985, 3.316, 15.208], [0.658, 3.317, 15.175], [6.745, 6.667, 13.325], [8.75, -0.012, 13.262], [9.33, 1.679, 12.362], [6.084, 1.69, 12.42], [6.76, 4.939, 16.102], [8.738, 4.951, 16.077], [9.327, -0.0, 15.191], [6.299, 0.017, 15.242], [6.696, 3.311, 13.398], [8.68, 3.318, 13.297], [9.397, 4.942, 12.391], [5.988, 4.974, 12.623], [6.771, 1.709, 16.132], [8.746, 1.688, 16.082], [9.411, 3.319, 15.159], [5.995, 3.308, 15.253], [1.355, 3.323, 18.876], [3.528, 3.322, 18.806], [4.064, 4.997, 17.972], [0.571, 5.109, 17.936], [1.267, 1.653, 21.693], [3.244, 1.54, 21.752], [4.132, 3.321, 20.886], [0.568, 3.317, 20.905], [1.345, -0.001, 18.89], [3.359, 6.639, 18.873], [4.061, 1.644, 17.976], [0.574, 1.533, 17.942], [1.262, 4.985, 21.689], [3.236, 5.101, 21.744], [3.989, 6.64, 20.775], [0.651, 6.641, 20.762], [6.747, 3.322, 18.842], [8.751, 3.321, 18.873], [9.346, 5.002, 17.974], [6.063, 4.979, 17.963], [6.758, 1.589, 21.626], [8.738, 1.627, 21.695], [9.322, 3.316, 20.794], [6.312, 3.314, 20.764], [6.695, 6.64, 18.851], [8.679, 0.0, 18.894], [9.351, 1.639, 17.979], [6.059, 1.662, 17.978], [6.765, 5.051, 21.595], [8.743, 5.01, 21.686], [9.406, 0.002, 20.75], [5.993, 0.007, 20.699]]}, "run_times": ["r²SCAN+rVV10 relaxation of a strained layer in VASP, 2 runs (32 atoms): 1,602 to 3,354 s each on 16 vCPUs (AMD EPYC, Intel Xeon).", "r²SCAN and HSE06 levels of a strained layer in VASP, 2 runs (32 atoms): 4,202 to 5,177 s each on 16 vCPUs (AMD EPYC, Intel Xeon).", "r²SCAN levels of a strained layer, without and with spin–orbit coupling, in VASP, 2 runs (32 atoms): 1,152 to 1,398 s each on 16 vCPUs (AMD EPYC, Intel Xeon).", "r²SCAN relaxation of the superlattice in VASP (128 atoms): 2,467 s on 60 vCPUs (AMD EPYC)."]}